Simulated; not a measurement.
{"material": "amorphous Ni₅₉Al₂₂Nb₁₂W₇", "family": "amorphous metals", "design": {"base": "Ni", "second": "Nb", "second_percent": 12, "third": "Al", "third_percent": 22, "fourth": "W", "fourth_percent": 7}, "nominal_atomic_percent": {"Al": 22.0, "Nb": 12.0, "Ni": 59.0, "W": 7.0}, "method": "One cell of this glass, which learned potentials quenched from the melt and DFT then relaxed. One cell's values scatter about the glass's. So fast a quench leaves more disorder than a real glass has, and the composition may really crystallise or unmix. VASP then calculated the cells in r²SCAN at one k-point, without spin. A cell counts as relaxed if no force is over 0.15 eV/Å. A learned potential proposes how the ions follow a strain, and directions in which it slides are pinned. That can leave one cell's modulus a fifth too high. The moduli are Voigt's averages, an upper bound. Neighbours are counted within the mean of their solid-angle shells, and their means are over the atoms. The mean bond length is over all those pairs. The check against measurements used each kind of bond's median instead, and not this mean. The formation energy is from the elements' crystals and molecules, whose runs had their own cutoff and k-meshes, with no correction.", "check_against_measurements": {"summary": "Against measurements on amorphous metals, this method's mean error, and its root-mean-square error in a change, were: density 3% high and 9% (31 cases); Young's modulus 9% low and 17% (58 cases, and 2 with no value). Over amorphous materials of all sorts, they were 1% high and 2% for 50 bond lengths, and 1% high and 13% for 53 coordination numbers. No formation energy or thermal conductivity was compared. Magnetisations were compared almost only for alloys rich in Fe, Co and Ni. The spins start parallel, so a dilute alloy can keep a moment here and really be no ferromagnet, as Co₄₅Y₅₅ did, with 0.12 T.", "properties": {"density": {"bar": "missed, with an error in a change of 9%, against a bar of 5.5% and 80% for predicting no change", "least_change_taken_as_resolved": "10%"}, "Young's modulus": {"bar": "missed, with an error in a change of 17% (20% among films), against a bar of 11% and 81% for predicting no change", "least_change_taken_as_resolved": "22%"}}}, "atoms_in_the_cell": {"Al": 22, "Nb": 12, "Ni": 59, "W": 7}, "density_g_per_cm3": 8.529, "youngs_modulus_gpa": null, "mean_coordination": 12.32, "mean_bond_length_angstrom": 2.644, "formation_energy_ev_per_atom": -0.242, "bulk_modulus_gpa": null, "shear_modulus_gpa": null, "failures": [], "structure_from_the_learned_potential": {"cubic_cell_side_angstrom": 10.8, "positions_angstrom": {"Al": [[5.943, 2.178, 4.233], [7.552, 8.917, 7.748], [9.041, 5.501, 9.858], [1.306, 1.413, 3.754], [4.123, 10.044, 0.416], [9.018, 1.415, 9.124], [3.016, 6.616, 7.76], [8.478, 9.668, 5.314], [2.208, 10.687, 9.155], [4.681, 3.425, 10.564], [1.536, 2.85, 9.815], [0.5, 4.195, 5.451], [2.192, 6.588, 10.388], [0.211, 6.179, 7.075], [9.753, 1.77, 1.753], [10.748, 8.934, 6.641], [8.917, 1.452, 4.644], [7.14, 5.646, 4.762], [6.819, 10.134, 1.281], [8.161, 3.76, 2.841], [10.029, 8.229, 1.803], [4.04, 7.737, 5.586]], "Nb": [[7.664, 7.969, 3.262], [7.332, 2.228, 0.34], [10.589, 4.864, 1.353], [3.578, 2.569, 2.437], [10.225, 9.795, 9.218], [2.324, 0.8, 6.48], [8.076, 8.183, 10.554], [4.655, 9.312, 3.251], [8.09, 5.284, 7.233], [4.371, 5.546, 1.78], [6.222, 2.155, 8.246], [4.902, 6.499, 10.018]], "Ni": [[0.683, 5.068, 9.408], [10.012, 3.142, 10.474], [3.857, 0.849, 4.249], [6.478, 8.325, 5.557], [9.065, 10.597, 0.501], [9.442, 7.426, 8.374], [0.612, 6.232, 4.061], [0.492, 0.767, 10.712], [5.541, 6.024, 6.504], [10.605, 7.207, 10.584], [1.762, 3.353, 7.39], [8.315, 2.336, 6.899], [3.22, 4.609, 9.096], [2.994, 6.828, 3.621], [3.355, 8.519, 9.532], [5.851, 4.662, 8.542], [5.301, 1.087, 10.347], [2.605, 9.725, 4.891], [3.576, 1.985, 8.585], [8.934, 3.933, 5.234], [1.431, 6.62, 1.765], [2.711, 2.943, 5.13], [0.478, 1.322, 8.247], [2.804, 9.183, 7.245], [7.002, 6.82, 8.782], [0.085, 1.978, 5.942], [6.408, 3.711, 6.078], [4.773, 10.042, 5.883], [2.994, 1.417, 0.252], [5.947, 7.731, 1.398], [5.781, 8.865, 9.954], [8.76, 7.244, 5.901], [1.623, 7.648, 5.692], [7.302, 10.69, 9.463], [3.424, 8.024, 1.396], [6.867, 0.212, 6.674], [7.953, 3.571, 9.159], [5.902, 3.346, 2.014], [4.727, 1.686, 6.343], [0.039, 10.471, 4.776], [9.422, 0.157, 7.056], [6.759, 4.935, 0.144], [2.398, 4.422, 0.647], [1.14, 2.512, 1.545], [5.077, 8.046, 7.777], [8.858, 10.222, 2.996], [5.174, 0.802, 2.099], [5.397, 6.998, 3.775], [2.725, 10.68, 2.252], [1.106, 7.988, 8.606], [2.514, 5.404, 5.655], [6.547, 10.574, 4.169], [10.474, 3.378, 3.43], [6.764, 5.607, 2.473], [9.198, 5.874, 3.581], [7.548, 1.384, 2.613], [10.085, 8.228, 4.192], [8.553, 6.357, 1.258], [0.261, 10.585, 2.148]], "W": [[4.841, 10.477, 8.269], [2.017, 4.489, 3.188], [4.57, 4.625, 4.238], [4.112, 4.007, 6.922], [1.376, 9.151, 0.409], [1.456, 8.656, 3.191], [10.147, 3.644, 7.9]]}}, "structure_relaxed_by_dft": {"cubic_cell_side_angstrom": 10.793, "positions_angstrom": {"Al": [[6.036, 2.048, 4.391], [7.442, 8.902, 7.894], [9.114, 5.439, 9.751], [1.269, 1.443, 3.749], [4.043, 10.029, 0.439], [8.827, 1.46, 8.787], [3.055, 6.558, 7.726], [8.471, 9.579, 5.362], [2.209, 10.657, 9.187], [4.643, 3.373, 10.575], [1.527, 2.838, 9.863], [0.679, 4.326, 5.481], [2.092, 6.514, 10.291], [0.113, 6.188, 7.206], [9.738, 1.896, 1.851], [10.782, 8.935, 6.603], [9.024, 1.333, 4.528], [7.179, 5.725, 4.745], [6.76, 10.174, 1.286], [8.115, 3.702, 3.154], [10.17, 7.746, 1.922], [4.036, 7.795, 5.59]], "Nb": [[7.659, 7.993, 3.179], [7.362, 2.316, 0.237], [10.543, 4.804, 1.312], [3.598, 2.55, 2.48], [10.226, 9.924, 9.165], [2.225, 0.756, 6.509], [8.374, 8.554, 10.686], [4.602, 9.247, 3.19], [7.669, 5.921, 7.339], [4.423, 5.477, 1.826], [6.125, 2.147, 8.258], [4.759, 6.438, 10.09]], "Ni": [[0.636, 4.936, 9.35], [9.906, 2.998, 10.355], [3.86, 0.78, 4.276], [6.605, 8.112, 5.63], [8.979, 0.233, 0.392], [9.391, 7.571, 8.385], [0.601, 6.301, 3.999], [0.538, 0.742, 0.003], [5.276, 5.95, 6.274], [10.617, 7.196, 10.509], [1.718, 3.359, 7.435], [8.279, 2.407, 6.594], [3.194, 4.536, 9.062], [3.024, 6.82, 3.616], [3.355, 8.477, 9.541], [5.679, 4.803, 8.493], [5.261, 1.045, 10.359], [2.599, 9.675, 4.947], [3.511, 1.895, 8.596], [9.114, 4.479, 5.511], [1.514, 6.533, 1.722], [2.691, 2.905, 5.129], [0.443, 1.394, 8.306], [2.894, 9.147, 7.272], [7.099, 6.816, 9.52], [0.089, 2.084, 5.907], [6.494, 3.837, 6.17], [4.905, 9.961, 5.884], [2.978, 1.422, 0.274], [5.994, 7.69, 1.36], [5.8, 8.896, 10.042], [9.078, 7.09, 5.714], [1.611, 7.522, 5.789], [7.228, 10.753, 9.472], [3.462, 7.919, 1.284], [6.913, 0.238, 6.731], [7.825, 3.713, 8.856], [5.944, 3.268, 2.072], [4.659, 1.568, 6.367], [0.087, 10.503, 4.784], [9.544, 0.23, 6.875], [6.688, 4.814, 0.162], [2.446, 4.405, 0.654], [1.141, 2.526, 1.572], [5.217, 7.825, 7.896], [8.795, 10.158, 2.85], [5.141, 0.773, 2.123], [5.4, 6.953, 3.791], [2.634, 10.758, 2.252], [1.131, 8.053, 8.553], [2.748, 5.413, 5.596], [6.576, 10.454, 4.142], [10.473, 3.439, 3.553], [6.815, 5.541, 2.451], [9.198, 5.896, 3.393], [7.526, 1.386, 2.588], [10.135, 8.396, 4.112], [8.436, 6.342, 1.045], [0.17, 10.532, 2.173]], "W": [[4.83, 10.37, 8.278], [2.015, 4.501, 3.16], [4.646, 4.495, 4.206], [4.102, 3.85, 6.892], [1.305, 9.099, 0.432], [1.551, 8.651, 3.119], [10.028, 3.655, 7.776]]}}, "notes_on_the_results": {"why_null": "Values of youngs_modulus_gpa, bulk_modulus_gpa and shear_modulus_gpa that aren't known to be sound are left out."}, "run_times": ["melt and quench on the learned potential PET-MAD-S 1.6, 6 runs (100 atoms): 4,103 to 4,353 s each on 4 vCPUs (Intel Xeon).", "r²SCAN relaxation in VASP, 6 runs (100 atoms): 614 to 3,362 s each on 16 vCPUs (AMD EPYC, Intel Xeon).", "r²SCAN elastic constants in VASP, 6 runs (100 atoms): 1,083 to 2,324 s each on 16 vCPUs (AMD EPYC, Intel Xeon)."]}